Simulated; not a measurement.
{"formula": "Zr5TiIn3", "space_group": "P6_3/mcm", "property": "Bader charges", "method": {"name": "r²SCAN, with Bader's analysis of the density", "program": "our DFT code", "known_error": "In our tests on over 100 crystals, our DFT code's and VASP's mean charges of an element differed by 0.01 e in the median, and by about 0.3 e at most, in perchlorates, where our DFT code's match a calculation with all the electrons."}, "notes": ["Sites are numbered by element in the order of the structure's list, and are given only where an element's atoms differ by 0.05 e or more.", "A Bader charge is not an oxidation state: in a salt it's usually smaller, and in an alloy it also counts how the atoms share the space.", "Our own script averages the atoms' charges, and gives any maximum of the density on a bond between two like atoms of a non-metal or metalloid to those atoms.", "Electrons between the atoms, as in an electride, count as an atom's unless the density has a maximum there.", "The remaining notes are on the crystal's structure and ground state.", "r²SCAN can give a metal moments that are too large, or that the real one lacks, and can choose the wrong order."], "caution": "The crystal's structure or ground state is in some doubt; see the notes after the results.", "structure": {"cell": {"a": 8.707, "c": 6.022}, "sites": [["Zr", "4d", "1/3", "2/3", 0], ["Zr", "6g", 0.3197, 0, 0.25], ["Ti", "2b", 0, 0, 0], ["In", "6g", 0.657, 0, 0.25]], "relaxed_in": "r²SCAN", "starting_structure": "a calculated one from the Alexandria database"}, "values": {"mean_charges_e": {"Zr": 0.81, "Ti": 0.47, "In": -1.51}, "charges_of_unlike_sites_e": {"Zr1": 0.69, "Zr2": 0.89}, "mean_basin_volumes_Å3": {"Zr": 18.9, "Ti": 17.5, "In": 28.5}}, "ground_state": {"method": "r²SCAN", "program": "our DFT code", "energy_above_hull_meV_per_atom": 21, "magnetic_order": "antiferromagnetic", "kind_of_order_is_decided_in_this_method": false}, "notes_on_the_results": {"notes": ["The remaining notes are on the crystal's structure and ground state.", "The magnetic order is undecided, since the lowest states are too close to rank with confidence."]}, "run_times": {"this_property": ["Our DFT code, r²SCAN single point with Bader charges (36 atoms, 162 k-points, spin-polarised): 2.3 min on 16 vCPUs (AMD EPYC)."]}}